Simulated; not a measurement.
{"formula": "NaAg3O2", "space_group": "Ibam", "property": "surface energy and band edges", "of": {"face": "(0 1 1)", "termination": "half a plane of Na, with O at 0.72 Å beneath it as cut"}, "method": {"name": "r²SCAN on a slab, with HSE06 for the band edges that are marked so", "program": "dft", "known_error": "In our tests on ten faces, ionisation energies were on average 0.4 eV off in HSE06 and 0.8 in r²SCAN, and up to 1.1 and 1.7 too low (MgO), and seven faces' affinities 0.3 and 0.4 eV off on average, and up to 0.9 and 1.2; the surface energy is untested."}, "notes": ["The band edges are the crystal's own, and leave out the face's states in the gap.", "The cut leaves half of one plane on each side, and a face that ends in a whole plane can have very different values.", "The slab is bare and stoichiometric. A learned potential (PET-OMat) chose its cut and starting positions, from which r²SCAN relaxed it, with its middle held. A reconstruction may have been missed.", "The remaining notes are on the crystal's structure and ground state.", "r²SCAN puts Cu's and Ag's filled d levels too high, so such a compound's gap is typically 0.8 to 1.5 eV too narrow, and can close."], "structure": {"cell": {"a": 6.115, "b": 10.451, "c": 5.953}, "sites": [["Na", "4a", 0, 0, 0.25], ["Ag", "4d", 0.5, 0, 0], ["Ag", "8e", 0.25, 0.25, 0.25], ["O", "8j", 0.2107, 0.1103, 0]], "relaxed_in": "r²SCAN", "starting_structure": "a measured one from the Crystallography Open Database", "slab": {"atoms": 96, "thickness_A": 20.7, "surface_cell": {"a": 6.12, "b": 12.03, "gamma": 90.0}}}, "values": {"surface_energy_J_per_m2": 0.88, "ionisation_energy_eV": 3.95, "electron_affinity_eV": 3.01, "ionisation_energy_hse06_eV": 4.38, "electron_affinity_hse06_eV": 2.6, "gap_at_face_eV": 0.68, "empty_surface_states_below_conduction_bottom_eV": 0.26, "tensile_surface_stress_averaged_over_directions_N_per_m": 1.1, "outer_atoms_move_out_from_slab_middle_A": {"Na": 0.13}}, "ground_state": {"method": "r²SCAN", "program": "dft", "energy_above_hull_meV_per_atom": 0, "magnetic_order": "none"}, "notes_on_the_results": {"notes": ["The cut breaks 5.4 Ag–O (2.10 Å) and 5.4 Na–O (2.28 Å) bonds per nm², besides 8.2 Ag–Ag (2.98 Å) contacts, for the two new faces together.", "Another cut of this face gives 0.87 J/m², as the mean of its two sides."]}, "run_times": {"this_property": ["The learned potential PET-OMat, first guess at the structure, which DFT may not use (12 atoms): 9 s on 4 vCPUs (Intel Xeon).", "The learned potential PET-OMat, screening and relaxations of candidate slabs, 3 runs (at most 128 atoms): from 82 s (1 face) to 5.2 min (12 faces) on 16 vCPUs, summing to 8.7 min.", "r²SCAN single point, 15 runs: from 9 s (24 atoms, 105 k-points) to 3.5 min (72 atoms, 15 k-points, cell with vacuum) on 16 vCPUs, summing to 19 min.", "r²SCAN single point, 7 runs: from 22 s (12 atoms, 175 k-points) to 57 s (24 atoms, 25 k-points, cell with vacuum) on 4 vCPUs (Intel Xeon), summing to 4.3 min.", "r²SCAN relaxation in a fixed cell (24 atoms, 16 k-points, cell with vacuum, 5 steps): 37 s on 4 vCPUs (AMD EPYC 9R45).", "r²SCAN relaxation in a fixed cell, 7 runs (cell with vacuum): from 10 s (24 atoms, 16 k-points, 4 steps) to 5.4 min (72 atoms, 12 k-points, 9 steps) on 16 vCPUs, summing to 16 min.", "r²SCAN single point with band energies, 4 runs (cell with vacuum): from 42 s (36 atoms, 25 k-points, bands at 26 k-points) to 8.2 min (96 atoms, 15 k-points, bands at 17 k-points) on 16 vCPUs, summing to 16 min.", "r²SCAN single point with band energies, 2 runs (12 atoms, bands at 1 k-point): 5 s (5×5×5 k-mesh) and 11 s (75 k-points) on 4 vCPUs.", "HSE06 single point with band energies (12 atoms, 75 k-points, bands at 1 k-point): 40 s on 16 vCPUs (Intel Xeon).", "HSE06 single point, 4 runs (cell with vacuum): from 63 s (24 atoms, 9 k-points) to 12 min (72 atoms, 6 k-points) on 16 vCPUs (Intel Xeon), summing to 25 min.", "Together these used 23 vCPU-hours.", "These runs were for 5 cuts of its faces together."]}}